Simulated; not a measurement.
{"formula": "Sr2Cu5Si3", "space_group": "Ibam", "property": "orbital make-up of the electronic states", "method": {"name": "r²SCAN, with Löwdin's projections of the states", "program": "our DFT code", "known_error": "In our tests on 61 crystals, our DFT code and VASP agreed within 0.05 eV on a centre and 1 point on a share nine times in ten, but another choice of orbitals often changes a share by 10 to 60% of itself, and typically moves a centre by 0.1 eV, or by 0.3 for an early metal's d and 0.7 for a metal's p."}, "notes": ["Our DFT code projects the states on free atoms' orbitals, made orthogonal by Löwdin's method, and our own script averages over energy, so counts and shares are approximate.", "A shell's centre is the mean energy of the middle 80% of its filled states, over all its element's atoms, and its marks are the means around their 10% and 90% points. Its count includes its share of the bonds, so a formally empty shell has one too.", "Energies are from the Fermi level, and states are counted down to −12 eV, or −17 for Si 3p. A shell may have gaps between its marks, so its centre is a mean and needn't be a level. Weight in a distant band can pull a mark far out, and the centre too.", "Densities of states are of both spins, and are converged to about 5%, except beside narrow peaks and in dips. Those at the Fermi level are averaged over about 0.1 eV, so beside a steep edge they take in its tail.", "The rest of the states lies in shells that aren't named, such as most elements' outer s, or in no orbital, as between the atoms. Most metals' empty p shells aren't projected on, so their neighbours' counts and shares take in part of that weight.", "The empty d shell of Sr is projected on for the shares, and not for the counts.", "The d shell of Sr is wide enough to take in part of the neighbours' states, so its weight at the Fermi level can be too high."], "structure": {"cell": {"a": 9.895, "b": 11.68, "c": 5.982}, "sites": [["Sr", "8j", 0.2453, 0.1255, 0], ["Cu", "4a", 0, 0, 0.25], ["Cu", "8g", 0, 0.2499, 0.25], ["Cu", "8j", 0.1316, 0.385, 0], ["Si", "4b", 0.5, 0, 0.25], ["Si", "8j", 0.1217, 0.8724, 0]], "relaxed_in": "r²SCAN", "starting_structure": "a calculated one from the Alexandria database"}, "values": {"filled_shells": {"Cu 3d": {"electrons_per_atom": 9.7, "centre_eV": -3.28, "lower_mark_eV": -4.1, "upper_mark_eV": -2.2}, "Si 3p": {"electrons_per_atom": 3.6, "centre_eV": -2.77, "lower_mark_eV": -5.2, "upper_mark_eV": -0.4}}, "states_at_the_fermi_level_per_eV_per_atom": 0.36, "mean_states_per_eV_per_atom_in_ranges_from_the_fermi_level": {"−1.5 to 0 eV": 0.49, "−0.3 to 0 eV": 0.41, "0 to 0.3 eV": 0.39, "0 to 1.5 eV": 0.31}, "shares_at_the_fermi_level_percent": {"Si 3p": 42, "Sr 4d": 23, "Cu 3d": 17, "the rest": 18}, "states_at_the_fermi_level_per_eV_per_atom_of_its_element": {"Sr 4d": 0.42, "Cu 3d": 0.12, "Si 3p": 0.51}}, "ground_state": {"method": "r²SCAN", "program": "our DFT code", "energy_above_hull_meV_per_atom": 74, "magnetic_order": "none"}, "notes_on_the_results": {"notes": ["Within 1.5 eV of the Fermi level the density of states, per eV and atom and averaged over about 0.1 eV, is highest (0.58) at −0.85 eV. Within 1.5 eV of the Fermi level it is lowest (0.21) at +1.25 eV."]}, "run_times": {"this_property": ["Our DFT code, r²SCAN single point with density of states, 2 runs (20 atoms, 7×7×7 k-mesh, 13×13×13 k-mesh for the density of states): 3.9 to 4.6 min each on 16 vCPUs (Intel Xeon).", "Of these, the runs added for the analysis of the shells (methods run: r²SCAN) used 73 vCPU-minutes.", "Of these, the runs added for the analysis of the Fermi level (methods run: r²SCAN) used 63 vCPU-minutes.", "A calculation may also rest on runs that weren't added for it."]}}